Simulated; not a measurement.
{"material": "amorphous SiO₂/largely crystalline HfO₂ with an oxide layer of 75% Gd and 25% In", "family": "dipole layers between amorphous silica and largely crystalline hafnia", "design": {"dopant": "Gd", "codopant": "In", "share": 25}, "added_cations_1e14_per_cm2": {"Gd": 5.44, "In": 1.81}, "method": "Learned potentials made this structure. NEP89 quenched the two films, and PET-MAD relaxed them, and then, with every mass set to 25 u, melted the middle of the stack at 5000 K, held it at 3200 K for 4.5 ps, cooled it to 1400 K in 9 ps and then to 100 K, and relaxed it. r²SCAN in VASP at 420 eV (PAW, Γ point, dipole correction) then relaxed it for up to 12 steps, towards 0.12 eV/Å. Atoms tagged 0 stayed where the potentials put them, and those tagged 2 moved as one body. A threshold shift is the vacuum step of a blank, which is the same stack with a layer of HfO₂, less this stack's. The learned potential is poor for open 4f shells, so it melted Y in place of Gd, and only the DFT relaxation tells the two apart. There Gd is trivalent, with its 4f electrons held in the core, so their levels are left out of the gap. Our DFT code has no PAW file of Eu, Gd or Yb with 4f in the core, so VASP calculated these cells. The undoped ones are our DFT code's.", "check_against_measurements": "This method missed its check: for six elements, differences between mean shifts were 0.32 V off, where 0.25 was allowed and predicting no change gives 0.44. That supports a large change's direction, and not its size. The other quantities are unchecked. Measured with Gd alone, in other stacks: about −0.35 V from a cap of unknown dose, though +0.11 V without the gate's silicon overlayer (Caraveo-Frescas et al., Applied Physics Letters, 2012). No measured shift was compared for In.", "limits": "There is no silicon channel, gate metal or fixed charge, and the layer was put at the interface by hand. The potentials have no explicit long-range electrostatics. PET-MAD's energies favour large dipoles more than r²SCAN's do, so it probably exaggerates differences between layers. The slab's free faces can set its gap. The melt's height is fixed by an assumed volume for each oxide, which the added thickness mostly repeats.", "note": "This is one small glass. Its step scatters from glass to glass by 0.6 to 1.2 V, depending on the layer, so only the mean of many is a prediction. A state's shares are of its weight inside VASP's PAW spheres, and another division would give other shares.", "zero_of_the_shifts": "The blank only adds HfO₂ to HfO₂, which should shift nothing, yet its vacuum step lies 0.26 ± 0.05 V from that of the stack with no layer, for an unknown cause. So the zero of these shifts is unsure by about that much, and those from the blank were mostly more negative than the measured ones.", "threshold_shift_of_all_cells_V": {"mean": -0.324, "standard_error": 0.075, "cells": 127, "mean_from_the_stack_with_no_layer": -0.064}, "r2SCAN": {"vacuum_step_hafnia_less_silica_eV": -1.768, "slab_gap_eV": 4.124, "highest_filled_state_shares": {"O": 0.97, "Si": 0.01, "Hf": 0.0, "Gd": 0.02, "In": 0.0}, "lowest_empty_state_shares": {"O": 0.41, "Si": 0.02, "Hf": 0.06, "Gd": 0.12, "In": 0.4}, "threshold_shift_V": -0.128, "largest_force_left_eV_per_angstrom": 0.262, "dopants": {"Gd": {"effective_coordination_number": 5.43, "oxygen_bond_angstrom": 2.303, "share_of_its_oxygens_on_Si": 0.56, "share_of_its_oxygens_on_Hf": 0.52}, "In": {"effective_coordination_number": 4.22, "oxygen_bond_angstrom": 2.095, "share_of_its_oxygens_on_Si": 0.67, "share_of_its_oxygens_on_Hf": 0.33}}, "Si_O_Si_bridges": 40, "oxygens_on_one_Si": 16, "O_O_bonds": 0}, "structure_from_the_learned_potentials": {"cell_angstrom": [10.5, 10.5, 29.0], "elements": "O O O O Si Si O Si Si Si Si O O Si O O O O Si O O O Si O O O Si Si O Si Si Si Si O O O O Si O O O Si O Si O O O O Si O O O O O O Si Si O Si O O O O O Si O O O O Si O O Hf O O O O O O O O O O O O O O Hf O Hf O Hf O O Hf O O O O O Hf Hf O Hf O O O O O Hf O Hf Hf Hf O Hf O Hf O Hf O O O O O O Hf Hf Hf O Hf O O O Hf Hf Hf O O O O Hf Hf O O O O Gd O O Gd Gd O O O Gd In O In O O Gd O Gd", "tags": "11100110101111110100100100100100010101110111101110000011010011101010010111211112112221122211221212112121222222211222121212121112221211212112111211111111111111111111", "positions_angstrom": [[1.782, 3.89, 13.227], [6.445, 2.909, 12.06], [7.999, 0.613, 18.359], [1.158, 9.436, 7.143], [10.282, 9.322, 7.95], [8.621, 6.284, 13.261], [4.965, 9.714, 10.028], [3.871, 9.848, 6.458], [8.004, 1.583, 15.632], [7.702, 5.45, 6.409], [3.814, 0.186, 9.372], [3.881, 4.81, 11.729], [1.205, 6.019, 10.95], [0.165, 0.206, 15.654], [6.412, 5.479, 16.103], [7.929, 1.841, 14.008], [6.388, 6.367, 6.21], [0.139, 0.428, 11.888], [8.786, 3.986, 8.802], [4.925, 8.612, 6.288], [10.294, 4.506, 9.19], [4.45, 1.598, 8.779], [5.206, 7.167, 6.971], [9.161, 8.971, 11.633], [5.641, 7.363, 8.536], [8.546, 9.056, 5.37], [6.722, 6.944, 15.46], [4.771, 2.083, 7.266], [7.656, 3.997, 5.675], [1.256, 4.769, 9.843], [1.164, 9.407, 5.532], [3.706, 4.853, 7.866], [9.131, 0.048, 5.773], [4.699, 4.888, 9.163], [3.899, 6.18, 6.93], [8.152, 3.594, 10.226], [9.299, 10.493, 7.402], [7.32, 4.112, 11.536], [7.58, 7.322, 12.625], [3.548, 5.59, 15.939], [9.624, 7.906, 7.489], [0.085, 9.494, 11.092], [2.239, 6.914, 13.504], [7.574, 8.688, 11.803], [4.574, 7.143, 10.783], [0.422, 7.996, 5.124], [1.857, 3.504, 10.686], [6.4, 5.347, 11.046], [4.856, 5.525, 10.66], [3.931, 3.467, 7.034], [6.352, 2.299, 7.134], [4.395, 0.877, 6.223], [0.125, 0.099, 5.066], [2.744, 9.601, 5.273], [7.07, 10.044, 12.547], [2.824, 3.612, 12.017], [9.46, 7.758, 5.854], [1.196, 8.523, 11.778], [7.792, 2.586, 6.48], [8.871, 6.288, 5.633], [3.605, 2.235, 12.38], [7.0, 8.359, 10.37], [8.315, 4.807, 12.688], [8.246, 1.367, 5.49], [5.469, 8.189, 9.901], [8.867, 2.793, 7.691], [2.666, 0.317, 10.45], [2.251, 5.004, 8.565], [7.91, 5.144, 8.015], [1.157, 6.933, 12.321], [3.472, 9.816, 8.046], [0.063, 9.468, 9.51], [1.987, 2.777, 18.459], [3.507, 4.341, 18.164], [1.527, 9.452, 23.931], [3.606, 7.604, 18.236], [1.956, 7.988, 16.516], [9.145, 7.466, 17.962], [5.892, 6.174, 19.767], [6.77, 5.954, 23.934], [3.203, 9.454, 20.202], [5.683, 2.439, 20.074], [1.842, 7.702, 22.114], [9.585, 9.457, 23.881], [9.581, 5.961, 23.889], [5.936, 4.154, 18.212], [1.146, 7.367, 18.991], [5.622, 0.704, 23.502], [4.372, 4.212, 21.921], [8.214, 5.958, 22.412], [8.495, 9.332, 20.329], [4.628, 7.753, 19.883], [4.372, 0.704, 21.916], [7.098, 4.206, 22.118], [9.81, 4.049, 19.797], [7.097, 0.706, 22.118], [3.343, 5.942, 20.307], [4.328, 5.964, 23.879], [8.87, 5.964, 20.2], [0.763, 5.699, 16.361], [5.626, 4.206, 23.506], [4.417, 0.787, 19.667], [7.096, 7.706, 22.12], [4.683, 4.376, 19.861], [1.845, 0.704, 22.114], [9.624, 0.706, 21.928], [9.584, 2.456, 23.883], [6.771, 9.456, 23.934], [1.842, 4.208, 22.108], [2.96, 9.454, 22.398], [4.329, 9.457, 23.871], [9.456, 0.567, 19.754], [2.011, 9.191, 18.335], [0.379, 0.704, 23.509], [9.623, 4.208, 21.929], [5.622, 7.705, 23.506], [7.285, 2.713, 16.487], [0.38, 4.205, 23.51], [5.377, 1.232, 17.866], [0.377, 7.703, 23.512], [2.771, 0.727, 18.23], [1.526, 5.951, 23.932], [0.247, 2.148, 19.242], [1.527, 2.458, 23.925], [8.448, 2.421, 20.303], [0.448, 9.914, 17.034], [7.113, 2.458, 18.556], [2.962, 5.956, 22.401], [8.212, 9.456, 22.41], [4.329, 2.457, 23.87], [2.23, 6.084, 17.816], [6.771, 2.456, 23.93], [5.624, 9.481, 19.303], [3.153, 2.54, 20.165], [8.214, 2.456, 22.408], [9.835, 7.845, 19.794], [2.961, 2.457, 22.396], [4.785, 2.64, 15.14], [0.434, 9.679, 19.607], [9.624, 7.703, 21.928], [7.18, 0.173, 15.746], [4.931, 4.17, 16.424], [6.246, 9.846, 17.314], [4.371, 7.704, 21.918], [3.946, 10.33, 13.9], [5.606, 7.434, 14.47], [9.872, 9.606, 14.693], [5.655, 1.457, 13.308], [4.468, 9.577, 16.486], [1.033, 4.591, 18.89], [7.471, 5.967, 18.239], [10.272, 7.696, 16.088], [8.31, 6.645, 14.881], [10.198, 6.658, 13.097], [1.5, 0.636, 14.846], [2.349, 0.474, 12.57], [1.883, 4.564, 15.072], [6.842, 7.88, 16.803], [8.963, 0.283, 13.169], [2.237, 2.885, 16.46], [9.624, 1.436, 15.919], [3.49, 1.003, 15.918], [8.537, 4.063, 18.343], [3.64, 8.085, 14.901]]}, "structure_after_r2SCAN": {"cell_angstrom": [10.5, 10.5, 29.0], "elements": "O O O O Si Si O Si Si Si Si O O Si O O O O Si O O O Si O O O Si Si O Si Si Si Si O O O O Si O O O Si O Si O O O O Si O O O O O O Si Si O Si O O O O O Si O O O O Si O O Hf O O O O O O O O O O O O O O Hf O Hf O Hf O O Hf O O O O O Hf Hf O Hf O O O O O Hf O Hf Hf Hf O Hf O Hf O Hf O O O O O O Hf Hf Hf O Hf O O O Hf Hf Hf O O O O Hf Hf O O O O Gd O O Gd Gd O O O Gd In O In O O Gd O Gd", "tags": "11100110101111110100100100100100010101110111101110000011010011101010010111211112112221122211221212112121222222211222121212121112221211212112111211111111111111111111", "positions_angstrom": [[1.885, 3.805, 13.249], [6.543, 2.816, 12.129], [8.386, 0.254, 18.365], [1.158, 9.436, 7.143], [10.282, 9.322, 7.95], [8.793, 6.127, 13.224], [4.93, 9.665, 10.06], [3.871, 9.848, 6.458], [8.19, 1.269, 15.656], [7.702, 5.45, 6.409], [3.816, 0.177, 9.358], [3.941, 4.651, 11.722], [1.286, 5.944, 10.929], [0.431, -0.028, 15.59], [6.721, 5.11, 16.109], [8.073, 1.591, 14.052], [6.388, 6.367, 6.21], [0.202, 0.305, 11.923], [8.786, 3.986, 8.802], [4.925, 8.612, 6.288], [10.298, 4.465, 9.228], [4.45, 1.598, 8.779], [5.206, 7.167, 6.971], [9.225, 8.829, 11.559], [5.641, 7.363, 8.536], [8.546, 9.056, 5.37], [6.99, 6.597, 15.505], [4.771, 2.083, 7.266], [7.656, 3.997, 5.675], [1.284, 4.693, 9.844], [1.164, 9.407, 5.532], [3.706, 4.853, 7.866], [9.131, 0.048, 5.773], [4.72, 4.86, 9.152], [3.899, 6.18, 6.93], [8.119, 3.533, 10.183], [9.299, 10.493, 7.402], [7.367, 4.023, 11.537], [7.746, 7.179, 12.636], [3.837, 5.049, 15.952], [9.624, 7.906, 7.489], [0.132, 9.421, 11.058], [2.386, 6.936, 13.422], [7.651, 8.534, 11.81], [4.568, 7.05, 10.791], [0.422, 7.996, 5.124], [1.895, 3.422, 10.678], [6.42, 5.262, 11.1], [4.882, 5.431, 10.672], [3.931, 3.467, 7.034], [6.352, 2.299, 7.134], [4.395, 0.877, 6.223], [0.125, 0.099, 5.066], [2.744, 9.601, 5.273], [7.172, 9.857, 12.614], [2.875, 3.454, 12.009], [9.46, 7.758, 5.854], [1.269, 8.441, 11.685], [7.792, 2.586, 6.48], [8.871, 6.288, 5.633], [3.645, 2.059, 12.388], [6.965, 8.259, 10.424], [8.451, 4.678, 12.615], [8.246, 1.367, 5.49], [5.441, 8.134, 9.927], [8.867, 2.793, 7.691], [2.627, 0.295, 10.383], [2.251, 5.004, 8.565], [7.91, 5.144, 8.015], [1.282, 6.867, 12.272], [3.472, 9.816, 8.046], [0.082, 9.48, 9.491], [2.343, 2.34, 18.567], [3.874, 3.85, 18.165], [1.956, 9.034, 23.925], [3.985, 7.132, 18.214], [2.29, 7.555, 16.554], [9.55, 7.137, 17.927], [6.259, 5.791, 19.782], [7.199, 5.536, 23.928], [3.577, 9.017, 20.202], [6.067, 2.043, 20.11], [2.271, 7.284, 22.108], [10.014, 9.039, 23.875], [10.01, 5.543, 23.882], [6.313, 3.781, 18.268], [1.557, 6.976, 19.022], [6.051, 0.286, 23.496], [4.801, 3.794, 21.915], [8.643, 5.54, 22.406], [8.911, 8.931, 20.34], [4.976, 7.333, 19.867], [4.801, 0.287, 21.91], [7.527, 3.788, 22.112], [10.183, 3.637, 19.797], [7.526, 0.288, 22.112], [3.73, 5.519, 20.308], [4.757, 5.546, 23.873], [9.286, 5.562, 20.175], [1.076, 5.293, 16.399], [6.055, 3.788, 23.499], [4.796, 0.38, 19.702], [7.525, 7.288, 22.114], [5.053, 3.97, 19.868], [2.274, 0.286, 22.108], [10.053, 0.288, 21.922], [10.013, 2.038, 23.876], [7.2, 9.038, 23.928], [2.272, 3.79, 22.102], [3.389, 9.036, 22.392], [4.758, 9.039, 23.865], [9.817, 0.171, 19.763], [2.406, 8.792, 18.297], [0.808, 0.286, 23.503], [10.052, 3.79, 21.923], [6.051, 7.287, 23.5], [7.448, 2.38, 16.522], [0.809, 3.787, 23.503], [5.754, 0.827, 17.942], [0.806, 7.285, 23.506], [3.166, 0.344, 18.33], [1.955, 5.533, 23.926], [0.632, 1.75, 19.363], [1.956, 2.04, 23.919], [8.819, 2.019, 20.316], [1.056, 9.71, 16.869], [7.462, 2.059, 18.606], [3.392, 5.538, 22.394], [8.641, 9.038, 22.404], [4.758, 2.039, 23.864], [2.568, 5.653, 17.821], [7.2, 2.038, 23.923], [5.972, 9.068, 19.3], [3.557, 2.137, 20.226], [8.643, 2.038, 22.402], [10.241, 7.453, 19.762], [3.39, 2.039, 22.39], [4.952, 2.244, 15.207], [0.772, 9.296, 19.44], [10.054, 7.285, 21.922], [7.431, -0.174, 15.775], [5.314, 3.75, 16.477], [6.498, 9.469, 17.314], [4.8, 7.286, 21.912], [4.099, 10.02, 13.923], [5.882, 7.091, 14.512], [10.129, 9.319, 14.701], [5.788, 1.253, 13.291], [4.698, 9.213, 16.548], [1.41, 4.177, 18.931], [7.864, 5.56, 18.247], [10.638, 7.306, 15.986], [8.544, 6.366, 14.862], [10.355, 6.546, 13.08], [1.628, 0.55, 14.666], [2.476, 0.176, 12.542], [2.122, 3.965, 15.208], [7.127, 7.514, 16.856], [9.108, 0.009, 13.259], [2.32, 2.384, 16.575], [9.814, 1.122, 15.934], [3.612, 0.596, 15.912], [8.924, 3.614, 18.336], [3.896, 7.762, 14.852]]}, "run_times": ["melt and quench of 2 cells with the learned potential PET-MAD, 64 runs (164 atoms): 2,525 to 8,018 s each on 4 vCPUs (AMD EPYC, Intel Xeon).", "r²SCAN relaxation in VASP, 128 runs (164 atoms): 1,011 to 12,956 s each on 16 vCPUs (AMD EPYC, Intel Xeon).", "HSE06 single point in VASP, 4 runs (164 atoms): 1,352 to 2,880 s each on 16 vCPUs (AMD EPYC)."]}